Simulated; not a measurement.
{"formula": "Cs2RbTbCl6", "space_group": "P2_1/c", "property": "relaxed structure and formation energy", "method": {"name": "r²SCAN+rVV10", "program": "our DFT code"}, "notes": ["A learned potential took the relaxation's first steps, and DFT finished it. No distortion of lower symmetry was looked for, except any that an order of spins or orbitals brings, so the crystal may be unstable against one.", "The hull is built from a list of measured and predicted phases of these elements, in the same method. Most of those were relaxed by a learned potential and then loosely by DFT, which in a few left the potential's cell as it was.", "A label such as Cl1 counts that element's sites, in the structure's order.", "The formation energy is relative to bcc Cs, bcc Rb, hcp Tb (taken without spin, though weak 5d moments would lower that metal by about 20 meV per atom in r²SCAN with 4f frozen) and Cl₂ molecules.", "Tb is calculated as trivalent, with its 4f electrons held in the core, so their moment and levels are left out. Its PAW file is pslibrary's, regenerated with an added f projector that was set by agreement with VASP.", "Holding 4f in the core leaves false steps in formation energy from one lanthanide to the next. The energy above the hull mostly cancels these steps. A frozen 4f shell overstates the lanthanides' contraction. In our r²SCAN tests against measured cells, insulators' volumes were typically 2% too large with Pr or Nd and 1 to 2% too small with Dy to Tm, against 0.5% too large with Y, La or Lu.", "The gap in r²SCAN+rVV10 is usually too narrow, but the 4f levels that are left out, above all Pr's and Tb's, can really lie inside a wide gap, and make the real one narrower still."], "values": {"formation_energy_eV_per_atom": -2.537, "energy_above_hull_meV_per_atom": 15, "band_gap_eV": 5.9, "gap_is_direct": false, "least_direct_gap_eV": 5.97, "density_g_per_cm3": 3.39, "volume_Å3_per_atom": 35.44, "magnetic_order_without_4f_moments": "none", "dimensions_of_bonding": 3, "is_polar": false, "nearest_neighbours_Å": {"Tb–Cl": 2.64, "Rb–Cl": 3.13, "Cs–Cl": 3.45}, "neighbours": {"Cs": "8 Cl at 3.45 to 3.84 Å [1 more Cl at 4.35 Å]", "Rb": "6 Cl (2 at 3.13, 2 at 3.16 and 2 at 3.17 Å) [RbCl₆ octahedron, angles 87 to 93°]", "Tb": "6 Cl (2 at 2.64 and 4 at 2.65 Å) [TbCl₆ octahedron]", "Cl1": "1 Tb at 2.65 Å, 1 Rb at 3.17 Å and 3 Cs (1 at 3.45, 1 at 3.78 and 1 at 3.81 Å)", "Cl2": "1 Tb at 2.65 Å, 1 Rb at 3.16 Å and 3 Cs (1 at 3.51, 1 at 3.75 and 1 at 3.84 Å)", "Cl3": "1 Tb at 2.64 Å, 1 Rb at 3.13 Å and 2 Cs at 3.48 Å"}, "lowest_mixture_of_other_formulas": [{"formula": "Cs3TbCl6", "space_group": "C2/c", "share_of_atoms": 0.667, "formation_energy_eV_per_atom": -2.566, "structure_is_by_analogy": true}, {"formula": "Rb3TbCl6", "space_group": "C2/c", "share_of_atoms": 0.333, "formation_energy_eV_per_atom": -2.523, "structure_is_from": "the Materials Project"}], "energy_above_that_mixture_meV_per_atom": 15}, "structure": {"cell": {"a": 7.675, "b": 8.198, "c": 13.578, "beta": 123.94}, "sites": [["Cs", "4e", 0.229, 0.0658, 0.7511], ["Rb", "2a", 0, 0, 0], ["Tb", "2d", 0.5, 0, 0.5], ["Cl", "4e", 0.1772, 0.1731, 0.4628], ["Cl", "4e", 0.2865, 0.7253, 0.4573], ["Cl", "4e", 0.3514, 0.0213, 0.272]], "relaxed_in": "r²SCAN+rVV10", "before_relaxation": {"source": "a calculated one from the Alexandria database", "space_group": "P2_1/c", "cell": {"a": 8.009, "b": 8.321, "c": 13.958, "beta": 124.89}, "sites": [["Cs", "4e", 0.2313, 0.058, 0.7487], ["Rb", "2a", 0, 0, 0], ["Tb", "2d", 0.5, 0, 0.5], ["Cl", "4e", 0.1901, 0.1812, 0.4587], ["Cl", "4e", 0.273, 0.7355, 0.4493], ["Cl", "4e", 0.3645, 0.0298, 0.2762]]}}, "notes_on_the_results": {"notes": ["Another structure of this formula, one from the Materials Project in space group Fm-3m, lies 27 meV per atom above the crystal.", "No moments survive from a start with parallel spins.", "The band gap is indirect, from the zone-boundary point k = (0, 0.5, 0.5) to Γ. The least direct gap lies at Γ. Here k is in the reciprocal axes of the conventional cell."], "on_the_method": {"known_error": "On compounds with a large volume per atom in our tests, it missed measured formation enthalpies by 0.06 eV per atom and volumes by 1.7% on average. Its competing phases and elements may have used any of our builds. Put on one zero, their energies agreed within 0.13 meV per atom in nine of ten, but about one magnetic run in fifty ended in another state."}}, "run_times": {"relaxation_and_ground_state": ["The learned potential PET-OMat, first guess at the structure, which DFT may not use (20 atoms): 5 s on 4 vCPUs (AMD EPYC).", "Our DFT code, r²SCAN+rVV10 single point (20 atoms, 18 k-points, spin-polarised): 21 s on 16 vCPUs (Intel Xeon).", "Our DFT code, r²SCAN+rVV10 relaxation, 2 runs (20 atoms): 21 s (18 k-points, 6 steps) and 26 s (60 k-points, 2 steps) on 16 vCPUs (Intel Xeon).", "Our DFT code, r²SCAN+rVV10 single point with band energies, 3 runs (20 atoms, 18 k-points): from 17 s (bands at 56 k-points) to 23 s (bands at 28 k-points) on 16 vCPUs (Intel Xeon), summing to 58 s.", "Together these used 34 vCPU-minutes."]}}